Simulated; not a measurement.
{"formula": "SrNi5Si3", "space_group": "Cmcm", "property": "optical response and colour of a metal", "method": {"name": "r²SCAN", "program": "dft", "known_error": "In our tests on 21 metals, its reflectance near 633 nm missed the measured one by 4 percentage points in the median, but by 19 to 28 in copper, TiN and AuAl₂, and in an earlier test by 38 in VN."}, "notes": ["The spectrum is that of independent particles, without local fields or spin–orbit coupling. The free electrons' damping isn't calculated, but taken as 0.1 eV. The transitions between bands are smeared by 0.1 eV, and their lifetimes, which would smooth peaks and dips, are left out.", "A reflectance is a flat surface's at normal incidence, and the colour is that of its mirror reflection in daylight. They and ε are means over polarisations. The film is free-standing and has that mean ε, and the sunlight is AM1.5G. The sphere is far smaller than the wavelength, and a value for a range is a mean over photon energy.", "The lowest plasmon is taken as the first energy at which ε₁ rises through zero with an ε₂ under 2, or under 5 if that zero is sharp. The strongest peak of energy loss can lie far higher. Over 8 eV ε₁ often grazes zero, so the plasmon can be many eV wide, and another zero could have counted. Its energy hasn't been tested against measurement."], "structure": {"cell": {"a": 3.685, "b": 11.748, "c": 11.66}, "sites": [["Sr", "4c", 0, 0.1658, 0.25], ["Ni", "4a", 0, 0, 0], ["Ni", "8f", 0, 0.195, 0.5635], ["Ni", "8f", 0, 0.4483, 0.1447], ["Si", "4c", 0, 0.8941, 0.25], ["Si", "8f", 0, 0.383, 0.5355]], "relaxed_in": "r²SCAN", "starting_structure": "a calculated one from the Alexandria database"}, "values": {"unscreened_plasma_energy_of_free_electrons_eV": 3.05, "least_unscreened_plasma_energy_over_polarisations_eV": 2.72, "polarisation_of_plasmon_and_onset": "along a", "lowest_plasmon_eV": 16.35, "interband_onset_eV": null, "reflectance_percent": {"450 nm": 50, "550 nm": 56, "633 nm": 59, "650 nm": 59}, "permittivity_at_633_nm": {"ε1": -5.1, "ε2": 19}, "interband_ε2": {"0.5 eV": 67, "0.75 eV": 44, "1 eV": 33, "1.25 eV": 35, "1.5 eV": 25, "2 eV": 18, "3 eV": 8.8, "5 eV": 6.0}, "plasmonic_quality_−ε1/ε2_at_633_nm": 0.28, "colour_CIELAB": {"L*": 80, "a*": 1, "b*": 6, "C*": 6}, "sunlight_absorbed_by_an_opaque_piece_percent": 41, "daylight_through_a_10_nm_film_percent": 29, "width_of_hyperbolic_range_eV": 0.0, "absorption_of_a_small_sphere_in_water_um2_per_um3": {"400 to 700 nm": 22, "700 to 1350 nm": 5.1}, "mean_interband_ε2_from_800_to_2500_nm": 38}, "ground_state": {"method": "r²SCAN", "program": "dft", "energy_above_hull_meV_per_atom": 0, "magnetic_order": "none"}, "notes_on_the_results": {"notes": ["The free electrons' plasma energy is 3.05 eV (3.5 along a, 2.7 along b and 2.8 along c). The plasmon is given for light polarised along a, where the crystal conducts best. That polarisation's ε₁ first rises through zero at 0.99 eV, but with an ε₂ of 32 that is too damped to count as a plasmon. The lowest zero that is sharp, or has little loss, is the plasmon at 16.35 eV.", "For light polarised along a, the ε₂ of the transitions between bands is already over 1 at 0.3 eV, the lowest energy that is looked at, so no onset is given. A clear window, in which it stays under 1 just above the plasmon, is looked for only where the plasmon lies under 5 eV.", "At 633 nm, depending on the polarisation, it reflects 61% along a, 62% along b and 53% along c, a contrast of 9 points.", "The absorption of a small sphere of it in water has no strong, clear peak between 0.5 and 5 eV, but rises to 58 μm² per μm³ by 5 eV. The sphere's plasmon needs ε₁ near −3.5 and a small ε₂.", "From 0.55 eV to 1.23 eV, ε₁ is negative for one polarisation and positive for another, and that is the widest of several such stretches. But to count as hyperbolic it has to be larger in size than ε₂ in both, and no such range is 0.05 eV wide. Within that stretch it comes nearest at 0.93 eV, where ε is −3.3 + 33i along a, −11 + 40i along b and 9.4 + 35i along c."]}, "run_times": {"this_property": ["r²SCAN single point with independent-particle optics (18 atoms, 240 k-points, 120-point k-mesh for the optics, 252 bands, k·p interpolation between the k-points): 80 s on 16 vCPUs (Intel Xeon)."]}}